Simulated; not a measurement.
{"formula": "RbK2PrV2O8", "space_group": "P-3m1", "property": "band gap", "method": {"name": "HSE06, without phonons or spin–orbit coupling", "program": "our DFT code"}, "notes": ["Real 4f levels can lie within the gap, and absorb light below it.", "The remaining notes are on the crystal's structure and ground state.", "Pr is calculated as trivalent, with its 4f electrons held in the core, so their moment and levels are left out. Its PAW file is pslibrary's, regenerated with an added f projector that was set by agreement with VASP.", "Pr's filled 4f level can really lie above the anions' bands, and narrow the gap greatly. Pr₂O₃'s measured optical gap is 3.9 eV (quoted by Boust et al., arXiv:2110.00400), while in our test HSE06 gave 5.3 with Pr's 4f shell frozen."], "values": {"band_gap_eV": 4.98, "gap_type": "indirect", "valence_top_at": "M", "conduction_bottom_at": "Γ", "least_direct_gap_eV": 5.06, "least_direct_gap_at": "Γ"}, "structure": {"cell": {"a": 6.075, "c": 7.752}, "sites": [["Rb", "1a", 0, 0, 0], ["K", "2d", "1/3", "2/3", 0.3073], ["Pr", "1b", 0, 0, 0.5], ["V", "2d", "1/3", "2/3", 0.7636], ["O", "2d", "1/3", "2/3", 0.9763], ["O", "6i", 0.1791, 0.8209, 0.6847]], "relaxed_in": "r²SCAN", "starting_structure": "a calculated one from the Materials Project"}, "ground_state": {"method": "r²SCAN", "program": "our DFT code", "energy_above_hull_meV_per_atom": 23, "band_gap_eV": 3.82, "magnetic_order_without_4f_moments": "none"}, "notes_on_the_results": {"on_the_method": {"known_error": "In our tests on 35 oxides of early transition metals to which it gave over 4 eV, HSE06's gap was always wider than the measured one, mostly an edge of absorption, by 1.0 eV on average."}}, "run_times": {"this_property": ["Our DFT code, HSE06 single point with band energies (14 atoms, 18 k-points, bands at 2 k-points): 36 s on 16 vCPUs (Intel Xeon)."]}}